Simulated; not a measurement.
{"formula": "Ca3AuZn", "space_group": "C2/m", "property": "plasma frequency and Fermi velocity", "method": {"name": "r²SCAN", "program": "The DFT code and BoltzTraP2 26.3.1", "known_error": "In our tests on 28 metals, its plasma frequencies missed the measured ones by 13% in the median and were mostly too high, most of all in the magnets Fe and FeSn, at 1.7 and 2.6 times the measured."}, "notes": ["BoltzTraP2 interpolated the bands from 4370 irreducible k-points. The sums over the Fermi surface are at 300 K, without spin–orbit coupling. The plasma frequency is Drude's, unscreened. All electrons are taken to have one mean free path λ, which isn't calculated. Correlations that make electrons heavier are left out."], "structure": {"cell": {"a": 21.094, "b": 4.122, "c": 6.811, "beta": 98}, "sites": [["Ca", "4i", 0.0104, 0, 0.2442], ["Ca", "4i", 0.1808, 0, 0.1083], ["Ca", "4i", 0.3651, 0, 0.3845], ["Au", "4i", 0.4262, 0, 0.9973], ["Zn", "4i", 0.2412, 0, 0.5998]], "relaxed_in": "r²SCAN", "starting_structure": "a calculated one from the Alexandria database"}, "values": {"plasma_frequency_eV": 3.35, "rms_fermi_velocity_1e5_m_per_s": 4.27, "resistivity_times_mean_free_path_1e-16_ohm_m2": 20.4, "lowest_plasma_frequency_eV": 3.17, "highest_plasma_frequency_eV": 3.57, "resistivity_times_mean_free_path_along_best_axis_1e-16_ohm_m2": 18.7, "resistivity_times_mean_free_path_along_worst_axis_1e-16_ohm_m2": 21.8}, "ground_state": {"method": "r²SCAN", "program": "dft", "energy_above_hull_meV_per_atom": 68, "magnetic_order": "none"}, "notes_on_the_results": {"notes": ["The plasma frequency is 3.57 eV along b, 3.30 at 35° from [101] and 3.17 at 19° from [10−1], with a root mean square of 3.35. On their own k-mesh, these sums have 0.69 states per eV and atom at the Fermi level.", "The resistivity times λ is 18.7 × 10⁻¹⁶ Ω m² along b, 20.9 at 12° from [10−1] and 21.8 at 29° from the normal to the ab plane, with a harmonic mean of 20.4."]}, "run_times": {"this_property": ["r²SCAN single point with band energies, 11 runs (10 atoms, 160 k-points): from 12 s (bands at 221 k-points) to 50 s (bands at 1,656 k-points) on 16 vCPUs (AMD EPYC), summing to 4.8 min.", "BoltzTraP2, band interpolation and Boltzmann transport, 4 runs (10 atoms, 8 bands): from 3 s (82 irreducible k-points) to 14 s (1,656 irreducible k-points) on 4 vCPUs (AMD EPYC), summing to 25 s.", "BoltzTraP2, band interpolation and Boltzmann transport (10 atoms, 8 bands, 4,370 irreducible k-points): 64 s on 32 vCPUs (AMD EPYC).", "Together these used 1.9 vCPU-hours."]}}